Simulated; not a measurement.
{"formula": "K3SiTe3", "space_group": "C2/m", "property": "dielectric response", "method": {"name": "r²SCAN perturbation theory for the field, and r²SCAN+rVV10 finite displacements for the vibrations, at 0 K", "program": "dft", "known_error": "In our tests against measurements, in r²SCAN, electronic permittivities of main-group and closed-shell compounds were typically 4% too high (65 crystals), and static ones under 20 were 4% off (85, mostly measured at room temperature)."}, "notes": ["The indices and the reflectance, at normal incidence, hold well below the gap and above the vibrations, and the polarisability is by Clausius and Mossotti's relation. A single permittivity is a mean over directions, and the single index and the reflectance follow from the mean electronic permittivity. The principal indices are listed lowest first, and the birefringence is their spread.", "Tensors have x along a and y in the plane of a and b, and a Born tensor is that of the atom at its site's listed position, with a row for each direction of the field. An element's sites are numbered in the structure's order.", "The listed frequencies are harmonic, at Γ and transverse, with each degenerate set given once. Stability away from Γ wasn't calculated.", "The values leave out spin–orbit coupling.", "The remaining notes are on the crystal's structure and ground state.", "The gap in r²SCAN+rVV10 is typically 20 to 30% too narrow, by our tests."], "values": {"static_permittivity": 7.88, "electronic_permittivity": 4.56, "ionic_permittivity": 3.32, "refractive_index": 2.13, "principal_refractive_indices": [2.09, 2.134, 2.179], "birefringence": 0.089, "reflectance_below_the_gap": 0.131, "electronic_polarisability_Å3_per_formula_unit": 33.2, "static_permittivity_tensor": [[8.13, 0, -1.14], [0, 7.98, 0], [-1.14, 0, 7.53]], "electronic_permittivity_tensor": [[4.66, 0, -0.16], [0, 4.55, 0], [-0.16, 0, 4.46]], "born_charges_e": [{"site": "K1", "mean": 1.07, "tensor": [[1.04, -0.35, 0.02], [-0.42, 1.31, 0.02], [-0.03, 0.12, 0.87]]}, {"site": "K2", "mean": 1.19, "tensor": [[1.03, 0, 0.16], [0, 1.27, 0], [0.07, 0, 1.27]]}, {"site": "K3", "mean": 1.19, "tensor": [[1.39, 0, -0.11], [0, 0.86, 0], [-0.11, 0, 1.32]]}, {"site": "Si", "mean": 1.69, "tensor": [[1.85, 0, -0.19], [0, 1.96, 0], [-0.37, 0, 1.27]]}, {"site": "Te1", "mean": -1.68, "tensor": [[-2.39, 0, -0.32], [0, -1.29, 0], [-0.12, 0, -1.35]]}, {"site": "Te2", "mean": -1.73, "tensor": [[-1.46, -0.38, 0.22], [-0.33, -2.06, 0.55], [0.28, 0.59, -1.69]]}], "infrared_active_frequencies_cm-1": [43, 57, 57, 62, 69, 78, 81, 83, 85, 99, 99, 106, 111, 120, 123, 139, 144, 148, 236, 338, 351], "permittivity_that_each_adds": [0.0, 0.54, 0.08, 0.02, 0.01, 0.09, 0.28, 0.43, 0.41, 0.23, 0.01, 0.02, 0.28, 0.17, 0.14, 0.13, 0.09, 0.13, 0.08, 0.1, 0.1], "other_optical_frequencies_cm-1": [40, 55, 57, 70, 74, 75, 81, 86, 90, 99, 111, 112, 123, 141, 147, 355, 358, 448], "highest_polar_longitudinal_frequency_cm-1": 363}, "structure": {"cell": {"a": 9.602, "b": 13.567, "c": 8.82, "beta": 116.99}, "sites": [["K", "4e", 0.25, 0.25, 0], ["K", "4h", 0, 0.1579, 0.5], ["K", "4i", 0.2923, 0, 0.3249], ["Si", "4i", 0.3921, 0, 0.8605], ["Te", "4i", 0.1361, 0, 0.8783], ["Te", "8j", 0.0977, 0.3483, 0.2983]], "relaxed_in": "r²SCAN+rVV10", "starting_structure": "a measured one from the Crystallography Open Database"}, "ground_state": {"method": "r²SCAN+rVV10", "program": "dft", "energy_above_hull_meV_per_atom": 0, "magnetic_order": "none"}, "notes_on_the_results": {"notes": ["Of the 3.32 that the ions add to the mean permittivity, 0.54 comes from the vibration at 57 cm⁻¹ (kinetic energy 73% K and 26% Te), 0.43 from that at 83 cm⁻¹ (80% K and 18% Te) and 0.41 from that at 85 cm⁻¹ (65% K and 32% Te). The polar vibrations' mean frequency, weighted by what each adds and taken over inverse squares, is 85 cm⁻¹.", "The lowest optical vibration's kinetic energy is 92% Te, and the highest one's 98% Si.", "The structure's symmetry forbids piezoelectricity."]}, "run_times": {"this_property": ["r²SCAN+rVV10 finite-difference Γ-point phonons with their ground state (14 atoms, 36 k-points): 2.2 min on 16 vCPUs (AMD EPYC).", "r²SCAN DFPT permittivity and Born charges with their ground state (14 atoms, 36 k-points, further k-points of its own for the field's response): 5 s on one H100 GPU.", "Together these used 35 vCPU-minutes and 5 s of an H100."]}}